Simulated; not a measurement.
{"formula": "HfNb15", "space_group": "Pm-3m", "property": "electron–phonon coupling and superconductivity", "method": {"name": "Harmonic phonons and their coupling to the electrons by linear response in r²SCAN, without spin–orbit coupling, and then the isotropic Eliashberg equations, with an assumed μ* of 0.13, the conventional value (arXiv:cond-mat/9604124), which we take at the phonons' root mean square energy", "program": "dft", "known_error": "In our tests on 39 superconductors it gave 0.3 to 5.5 times the measured transition temperature, and typically 1.3 times, on 20 its λ was typically 1.5 times the value inferred from experiment, and a few metals that hardly superconduct, or don't, got transitions of up to 12 K."}, "notes": ["The mesh of phonons stands for a supercell 13 Å wide. The electrons' smearing of 0.4 eV, with which the phonons were calculated, can hide a weak charge-density wave. For the sums over the Fermi surface, the phonons and their coupling were interpolated onto a much denser mesh.", "Our own script gets the gap at 0 K, which is Δ and not 2Δ, from the isotropic transition by Mitrović's fit, the coherence length from that gap, and the penetration depth from λ and the plasma energy, as means over directions for a crystal without defects."], "caution": "Some of these results are doubtful; see the notes after them.", "values": {"electron_phonon_coupling_lambda": 1.87, "lambda_by_the_element_that_moves": {"Hf": 0.18, "Nb": 1.69}, "three_lowest_branches_share_of_lambda_percent": 26, "most_strongly_coupled_share_of_the_zone_that_gives_half_of_lambda_percent": 44, "superconducting_temperature_K": 18, "superconducting_temperature_at_other_mu_star_K": {"0.10": 21, "0.16": 16}, "superconducting_temperature_anisotropic_K": 19, "superconducting_temperature_by_mcmillans_formula_K": 15, "superconducting_temperature_by_allen_and_dynes_formula_K": 17, "superconducting_gap_meV": 3.8, "gap_spread_percent": 17, "london_penetration_depth_nm": 44, "coherence_length_nm": 9.9, "sommerfeld_coefficient_with_phonon_enhancement_mJ_per_K2_per_mol_of_formula_units": 160, "states_of_both_spins_at_fermi_level_per_eV_per_atom": 1.47, "plasma_energy_eV": 7.5, "root_mean_square_fermi_speed_1e6_m_per_s": 0.52, "coupling_weighted_logarithmic_mean_phonon_energy_meV": 9.9, "coupling_weighted_root_mean_square_phonon_energy_meV": 14, "lambda_times_mean_square_phonon_energy_meV2": 380, "phonon_energy_below_which_half_of_lambda_lies_meV": 13, "highest_phonon_energy_meV": 26}, "structure": {"cell": {"a": 6.636}, "sites": [["Hf", "1a", 0, 0, 0], ["Nb", "1b", 0.5, 0.5, 0.5], ["Nb", "3c", 0, 0.5, 0.5], ["Nb", "3d", 0.5, 0, 0], ["Nb", "8g", 0.2536, 0.2536, 0.2536]], "relaxed_in": "r²SCAN", "starting_structure": "a guess, made by putting other elements into another crystal's structure, and relaxing or resizing it with learned potentials"}, "ground_state": {"method": "r²SCAN", "program": "dft", "energy_above_hull_meV_per_atom": 20, "magnetic_order": "none"}, "notes_on_the_results": {"notes": ["The anisotropic transition temperature is from equations that let the gap vary over the Fermi surface, and follow the density of states away from the Fermi level. At a quarter of that temperature, the middle 90% of the states at the Fermi level have gaps of 3.31 to 3.94 meV, a spread of 17% of their mean.", "With an eighth of the points on the mesh for the Fermi surface, λ comes out 1% higher, and the transition 0.2 K lower. The full mesh's density of states is within 3% of the converged one. There were 2 runs, in which the phonons' mesh, the k-points and the Fermi surface's mesh stood for supercells of the following widths. At 11, 34 and 92 Å, the softest phonons depended much on their interpolation, and λ was 1.99. The run at 13, 40 and 93 Å gave this result.", "Its λ is over 1.3, and one so large is often overstated. In our test, three compounds with one got about two to four times the λ that measurements give."]}, "run_times": {"this_property": ["r²SCAN single point, 2 runs (16 atoms): 7 s (32 k-points) and 26 s (500 k-points) on 4 vCPUs (Intel Xeon).", "r²SCAN relaxation (16 atoms, 128 k-points, 3 steps): 12 s on 16 vCPUs (Intel Xeon).", "r²SCAN DFPT electron–phonon coupling with its ground state, Boltzmann resistivity and Eliashberg equations, 2 runs (16 atoms): 17 min (6×6×6 k-mesh, 2×2×2 q-mesh, 14×14×14 fine k- and q-mesh) and 44 min (108 k-points, 4-point q-mesh, 2,048-point fine k- and q-mesh) on 60 vCPUs (Intel Xeon).", "Together these used 61 vCPU-hours."]}}